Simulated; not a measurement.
{"formula": "HfP2Se6", "space_group": "R3", "property": "relaxed structure and formation energy", "method": {"name": "r²SCAN+rVV10", "program": "dft", "known_error": "On layered crystals in our tests, it missed measured formation enthalpies by 0.08 eV per atom and volumes by 1.9% on average. Its competing phases and elements may have used any of our builds. Put on one zero, their energies agreed within 0.13 meV per atom in nine of ten, but about one magnetic run in fifty ended in another state."}, "notes": ["A learned potential took the relaxation's first steps, and DFT finished it. No distortion of lower symmetry was looked for, except any that an order of spins or orbitals brings, so the crystal may be unstable against one.", "The values with spin–orbit coupling rest on a further run, with no atom moved. All the others leave it out.", "The hull is built from a list of measured and predicted phases of these elements, in the same method. Most of those were relaxed by a learned potential and then loosely by DFT, which in a few left the potential's cell as it was.", "In our tests the cohesive energies of 22 transition metals missed by 0.4 eV per atom on average, and a compound carries its elements' errors in proportion.", "A label such as P1 counts that element's sites, in the structure's order.", "The formation energy is relative to hcp Hf, black P (measured enthalpies usually start from red P or else from white P, which lies higher) and trigonal Se.", "The gap in r²SCAN+rVV10 is typically 20 to 30% too narrow, by our tests."], "structure": {"cell": {"a": 6.446, "c": 20.14}, "sites": [["Hf", "3a", 0, 0, 0], ["P", "3a", 0, 0, 0.2774], ["P", "3a", 0, 0, 0.3871], ["Se", "9b", 0.0059, 0.3609, 0.7517], ["Se", "9b", 0.0091, 0.6427, 0.5801]], "relaxed_in": "r²SCAN+rVV10", "before_relaxation": {"source": "a calculated one from the Open Quantum Materials Database", "space_group": "R3", "cell": {"a": 6.592, "c": 22.638}, "sites": [["Hf", "3a", 0, 0, 0], ["P", "3a", 0, 0, 0.2839], ["P", "3a", 0, 0, 0.3825], ["Se", "9b", 0.0117, 0.3842, 0.7448], ["Se", "9b", 0.0121, 0.6271, 0.5883]]}}, "values": {"formation_energy_eV_per_atom": -0.585, "energy_above_hull_meV_per_atom": 0, "cohesive_energy_eV_per_atom": 3.92, "band_gap_eV": 1.9, "gap_is_direct": false, "least_direct_gap_eV": 1.94, "density_g_per_cm3": 4.91, "volume_Å3_per_atom": 26.84, "magnetic_order": "none", "formation_energy_with_spin_orbit_eV_per_atom": -0.584, "band_gap_with_spin_orbit_eV": 1.84, "least_direct_gap_with_spin_orbit_eV": 1.89, "dimensions_of_bonding": 2, "is_polar": true, "nearest_neighbours_Å": {"P–Se": 2.2, "Hf–Se": 2.67}, "neighbours": {"Hf": "6 Se at 2.67 Å [HfSe₆ octahedron, angles 82 to 101°]", "P1": "3 Se at 2.20 Å and 1 P at 2.21 Å", "P2": "3 Se at 2.20 Å and 1 P at 2.21 Å", "Se1": "1 P at 2.20 Å and 1 Hf at 2.67 Å (P–Se–Hf 105°)", "Se2": "1 P at 2.20 Å and 1 Hf at 2.67 Å (P–Se–Hf 106°)"}, "lowest_mixture_of_other_formulas": [{"formula": "P2Se3", "space_group": "P2_1/c", "share_of_atoms": 0.556, "formation_energy_eV_per_atom": -0.069, "structure_is_by_analogy": true}, {"formula": "HfSe3", "space_group": "P2_1/m", "share_of_atoms": 0.444, "formation_energy_eV_per_atom": -1.173, "structure_is_from": "the Materials Project"}], "energy_above_that_mixture_meV_per_atom": -26}, "notes_on_the_results": {"notes": ["Through its 6 Se, Hf shares corners with 6 P. Through its 3 Se, each P shares corners with 3 Hf.", "The strongest bonds, judged by their lengths, form layers, and the shortest contact between those is Se–Se at 3.84 Å.", "Another structure of this formula, one built by analogy with a form of HfP₂S₆, in space group Fdd2, lies 14 meV per atom above the crystal.", "No moments survive from a start with parallel spins.", "The band gap is indirect, from a point near k = (0.6, −0.3, 0.99) to a point near k = (0.29, 0.24, 0.13). At their nearest, the two edges' k-points lie 0.17 Å⁻¹ apart. The least direct gap lies at a point near k = (0.62, −0.33, 0.07). Here k is in the reciprocal axes of the conventional cell."]}, "run_times": {"relaxation_and_ground_state": ["The learned potential PET-MAD, first guess at the structure, which DFT may not use (9 atoms): 11 s on 4 vCPUs (AMD EPYC).", "r²SCAN+rVV10 single point, 2 runs (9 atoms): 7 s (25 k-points) and 16 s (50 k-points, spin-polarised) on 4 vCPUs (AMD EPYC).", "r²SCAN+rVV10 relaxation (9 atoms, 50 k-points, 8 steps): 19 s on 4 vCPUs (AMD EPYC).", "r²SCAN+rVV10 relaxation (9 atoms, 196 k-points, 2 steps): 10 s on 16 vCPUs (AMD EPYC).", "r²SCAN+rVV10 single point with band energies (9 atoms, 50 k-points, bands at 65 k-points): 10 s on 16 vCPUs (AMD EPYC).", "r²SCAN+rVV10 single point with band energies, 2 runs (9 atoms, 50 k-points): 12 s (bands at 15 k-points) and 15 s (bands at 31 k-points) on 4 vCPUs (AMD EPYC).", "r²SCAN+rVV10+SOC single point with band energies (9 atoms, 25 k-points, bands at 12 k-points): 12 s on 16 vCPUs (AMD EPYC).", "Together these used 14 vCPU-minutes."]}}